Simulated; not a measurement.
{"formula": "GdZnAl", "space_group": "P6_3/mmc", "property": "Bader charges", "method": {"name": "r²SCAN, with Bader's analysis of the density", "program": "our DFT code", "known_error": "In our tests on over 100 crystals, our DFT code's and VASP's mean charges of an element differed by 0.01 e in the median, and by about 0.3 e at most, in perchlorates, where our DFT code's match a calculation with all the electrons."}, "notes": ["A Bader charge is not an oxidation state: in a salt it's usually smaller, and in an alloy it also counts how the atoms share the space.", "Our own script averages the atoms' charges, and gives any maximum of the density on a bond between two like atoms of a non-metal or metalloid to those atoms.", "Electrons between the atoms, as in an electride, count as an atom's unless the density has a maximum there.", "The remaining notes are on the crystal's structure and ground state.", "A real form can lie above another if it is made at high pressure or temperature. DFT can also misrank two forms, as r²SCAN puts rutile above anatase, and hcp Co above bcc.", "r²SCAN can choose the wrong magnetic order in a metal."], "values": {"mean_charges_e": {"Gd": 1.36, "Zn": -1.3, "Al": -0.05}, "mean_basin_volumes_Å3": {"Gd": 19.1, "Zn": 24.0, "Al": 19.9}}, "structure": {"cell": {"a": 4.494, "c": 7.209}, "sites": [["Gd", "2a", 0, 0, 0], ["Zn", "2c", "1/3", "2/3", 0.25], ["Al", "2d", "1/3", "2/3", 0.75]], "relaxed_in": "r²SCAN", "starting_structure": "a calculated one from the Materials Project"}, "ground_state": {"method": "r²SCAN", "program": "our DFT code", "energy_above_hull_meV_per_atom": 15, "magnetic_order": "ferromagnetic"}, "notes_on_the_results": {"notes": ["The remaining notes are on the crystal's structure and ground state.", "The crystal lies 15 meV per atom above another structure of this formula, one built by analogy with a form of SmZnAl, in space group C2/m."]}, "run_times": {"this_property": ["Our DFT code, r²SCAN single point with Bader charges (6 atoms, 847 k-points, spin-polarised): 42 s on 4 vCPUs (AMD EPYC)."]}}